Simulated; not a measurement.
{"formula": "C8H8ClN3S", "space_group": "P-1", "property": "band gap under pressure", "method": {"name": "r²SCAN+rVV10, from cells of slightly less and more volume with the shape and atoms relaxed, at 0 K", "program": "dft", "known_error": "In our tests of r²SCAN on nine mostly stiff crystals without moments, the gap's dE/d ln V was on average 1.0 eV from the measured one and its dE/dP 7 meV per GPa, though a soft crystal's error per GPa can be many times that."}, "notes": ["Its molecules, chains or layers are only weakly bound to one another, so the modulus, and any slope per GPa, is rough.", "The remaining notes are on the crystal's structure and ground state.", "In a crystal of molecules, the gap in r²SCAN+rVV10 was typically 35 to 45% narrower than by G₀W₀ in our tests."], "caution": "Some of these results are doubtful; see the notes after them.", "values": {"gap_slope_with_pressure_meV_per_GPa": 0.1, "gap_slope_with_log_volume_eV": 0.0, "least_direct_gap_slope_with_log_volume_eV": 0.51, "hydrostatic_bulk_modulus_GPa": 12.0}, "structure": {"cell": {"a": 5.604, "b": 7.644, "c": 11.117, "alpha": 84.54, "beta": 76.42, "gamma": 78.2}, "sites": [["C", "2i", 0.033, 0.1673, 0.2894], ["C", "2i", 0.1783, 0.3084, 0.0799], ["C", "2i", 0.2265, 0.1939, 0.1811], ["C", "2i", 0.3387, 0.8809, 0.9251], ["C", "2i", 0.3676, 0.3279, 0.9774], ["C", "2i", 0.3917, 0.7664, 0.0239], ["C", "2i", 0.4183, 0.3162, 0.4458], ["C", "2i", 0.4693, 0.0981, 0.1762], ["H", "2i", -0.0105, 0.3789, 0.0817], ["H", "2i", 0.0785, 0.0543, 0.3533], ["H", "2i", 0.1514, 0.9542, 0.927], ["H", "2i", 0.1903, 0.5478, 0.4064], ["H", "2i", 0.3133, 0.9077, 0.549], ["H", "2i", 0.3304, 0.4137, 0.898], ["H", "2i", 0.499, 0.5139, 0.3182], ["H", "2i", 0.5093, 0.006, 0.2528], ["N", "2i", 0.1836, 0.73, 0.6894], ["N", "2i", 0.348, 0.7804, 0.5875], ["N", "2i", 0.3641, 0.4712, 0.3848], ["S", "2i", 0.211, 0.2353, 0.5642], ["Cl", "2i", 0.1557, 0.7423, 0.1536]], "relaxed_in": "r²SCAN+rVV10", "starting_structure": "a measured one from the Crystallography Open Database"}, "ground_state": {"method": "r²SCAN+rVV10", "program": "dft", "energy_above_hull_meV_per_atom": 273, "band_gap_eV": 2.62, "magnetic_order": "none"}, "notes_on_the_results": {"notes": ["With 2% less and more volume (steps of 0.02 in ln V), and the shape and atoms relaxed, the pressure changes by +0.26 and −0.22 GPa, which is a bulk modulus of 12.0 GPa. Each 1% of volume changes a by 0.38%, b by 0.40% and c by 0.37%, and the angles too.", "The r²SCAN+rVV10 gap changes by 0 meV when squeezed and by 0 meV when stretched, so dE/d ln V is 0.00 eV and dE/dP is 0.1 meV per GPa.", "The least direct gap changes by −10 meV when squeezed and by +10 meV when stretched, so its dE/d ln V is 0.51 eV and its dE/dP is −43.0 meV per GPa.", "A slope of under 1 eV in the volume is within the method's error, so even its sign is unsure."]}, "run_times": {"this_property": ["r²SCAN+rVV10 relaxation in a fixed cell, 11 runs (42 atoms, 100 k-points): from 32 s to 1.7 min (both of those: 8 steps) on 16 vCPUs, summing to 11 min.", "r²SCAN+rVV10 single point with band energies, 3 runs (42 atoms, 24 k-points): from 5 s (bands at 38 k-points) to 17 s (bands at 42 k-points) on 16 vCPUs, summing to 33 s.", "Together these used 3.2 vCPU-hours."]}}